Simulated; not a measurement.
{"formula": "K2PuSbS4", "space_group": "P2/m", "property": "refractive index and optical absorption", "method": {"name": "r²SCAN+rVV10 by independent particles, moved to HSE06's gap, without excitons, local fields, phonons or spin–orbit coupling", "program": "dft", "known_error": "We have no test on magnets, and in our tests on 54 other crystals with direct gaps over 1.2 eV, it missed the refractive index measured below the gap by 3% on average."}, "notes": ["Spin–orbit coupling, which is left out, splits a partly filled f shell, and may change the gap and this spectrum markedly.", "The onsets share the error of HSE06's gap. We have no test on such magnets, and in our tests on four magnetic dioxides of actinides HSE06 missed the measured gap by 0.3 eV on average.", "The remaining notes are on the crystal's structure and ground state.", "A partly filled 5f shell has several states in r²SCAN, and a calculation can end in one that is up to 0.1 eV per atom above the lowest, with another gap and another ranking of the magnetic orders.", "r²SCAN puts the filled 5f levels of plutonium too high and the empty ones too low, so the real gap may be much wider than r²SCAN's.", "With spin–orbit coupling a gap in r²SCAN+rVV10 is usually too narrow, so it needn't be nearer the real one than the gap without.", "r²SCAN+rVV10 can choose the wrong magnetic order, or give one to a crystal that really has none."], "caution": "Some of these results are doubtful; see the notes after them.", "values": {"refractive_index_at_long_wavelengths": 2.46, "electronic_permittivity": 6.05, "refractive_index_at_589_nm": 2.66, "refractive_index_at_589_nm_by_polarisation": {"perpendicular to the ab plane": 2.4, "along a": 2.71, "along b": 2.84}, "birefringence_at_long_wavelengths": 0.293, "birefringence_at_589_nm": 0.435, "abbe_number": null, "onset_of_direct_absorption_at_1_per_μm_eV": 2.36, "onset_above_band_gap_eV": 0.41, "onset_of_direct_absorption_at_10_per_μm_eV": 3.06, "direct_absorption_at_589_nm_per_μm": 0.015, "efficiency_of_an_ideal_solar_cell_0.5_μm_thick_by_direct_absorption_percent": 11.3}, "structure": {"cell": {"a": 7.101, "b": 4.097, "c": 7.596, "beta": 107.96}, "sites": [["K", "1a", 0, 0, 0], ["K", "1e", 0.5, 0.5, 0], ["Pu", "1f", 0, 0.5, 0.5], ["Sb", "1g", 0.5, 0, 0.5], ["S", "2m", 0.2377, 0, 0.7066], ["S", "2n", 0.266, 0.5, 0.2937]], "relaxed_in": "r²SCAN+rVV10", "starting_structure": "a calculated one from the Alexandria database"}, "ground_state": {"method": "r²SCAN+rVV10", "program": "dft", "energy_above_hull_meV_per_atom": 27, "magnetic_order": "antiferromagnetic"}, "notes_on_the_results": {"notes": ["Every transition is moved up by 1.16 eV, which makes the least direct gap 2.00 eV, as in HSE06. The band gap in HSE06 is 1.95 eV, and without phonons nothing is absorbed between the two.", "The transition across r²SCAN+rVV10's least direct gap is forbidden or nearly so: its Kane energy 2|p|²/m is under 0.01 eV. The first transition at that point whose mean Kane energy is 1 eV or more lies 2.72 eV higher.", "Direct absorption that is under 1 per μm, but can still matter in a thick piece, begins at the least direct gap of 2.00 eV.", "Some polarisation reaches 1 per μm at 2.28 eV, and at 3.10 eV all of them do, a spread of 0.81 eV. The first polarisation lies along b and the last at 9° from c, 90° apart. In between, the strongest absorption falls back to 1.9 per μm, at 2.52 eV.", "Up to 9 eV, the mean ε₂, smoothed by 0.1 eV, has peaks of 9.9 at 4.6 eV and 11 at 6.0 eV.", "Light of 589 nm lies above the direct gap, so the index there is the real part of a complex one, which we haven't tested and which can change fast with the wavelength. The mean index rises by 0.1754 from 656 to 486 nm, for an Abbe number of 9.5, which doesn't count, since the crystal absorbs at or near those wavelengths.", "Sunlight (AM1.5G) offers 15.8 mA/cm² above the band gap of 1.95 eV, of which a film 500 nm thick on a mirror, with no reflection at its front, absorbs 7.5 by direct transitions. With only the radiative loss of a perfect absorber with that gap, a film's efficiency would be 11.3%. That is as uncertain as the absorption near the edge.", "The shift exceeds the gap that it corrects, so the strength of the absorption near the edge is uncertain. Where that absorption is strong, the index is uncertain too, even at long wavelengths. In a magnet one shift for all transitions is crude, and those within an ion's own shell, which colour many such crystals, are missing. With Pu, spin–orbit coupling could lower the edge by anything from almost nothing to about 1.2 eV, and no value from this spectrum is corrected for that. If p, d or f levels of Pu and Sb form a band edge, spin–orbit coupling mixes them, which can brighten a weak or forbidden transition, though not one that parity forbids, and can shrink the spread between polarisations. r²SCAN+rVV10 misplaces the f levels of Pu, so the transitions from or to them are unreliable.", "The remaining notes are on the crystal's structure and ground state.", "The ground state's moments on plutonium are the spins alone, without the orbital moments that spin–orbit coupling brings. The real moments on plutonium, and their order, may be quite different, or they may vanish."]}, "run_times": {"this_property": ["HSE06 single point with band energies, with its SCF unconverged, 2 runs (16 atoms, 18 k-points, bands at 7 k-points, spin-polarised): 81 s to 2.7 min each on 16 vCPUs.", "PBEsol+U single point, 2 runs (16 atoms, 6 k-points, spin-polarised): 30 s each on 4 vCPUs (Intel Xeon).", "PBEsol+U search for the lowest filling of the orbitals (16 atoms, 6 k-points, spin-polarised, light settings): 2.1 min on 4 vCPUs (Intel Xeon).", "HSE06 single point with band energies (16 atoms, 18 k-points, bands at 7 k-points, spin-polarised): 9.7 min on 16 vCPUs (Intel Xeon).", "r²SCAN+rVV10 single point with independent-particle optics, 2 runs (16 atoms, 100 k-points, spin-polarised): 62 s (1 k-point for the optics, 49 empty bands) and 22 min (100 empty bands, k·p interpolation between the k-points) on 16 vCPUs (Intel Xeon).", "Together these used 10 vCPU-hours."]}}